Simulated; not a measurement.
{"formula": "V6MoMn", "space_group": "P4/mmm", "property": "surface energy and work function", "of": {"face": "(0 0 1)", "terminations": ["VMn, with 2 V at 1.47 Å beneath it as cut", "2 V, with VMo at 1.52 Å beneath it as cut"]}, "method": {"name": "r²SCAN on a slab", "program": "dft", "known_error": "In our r²SCAN tests on four faces of Fe and Ni, work functions were 0.25 to 1.0 eV too low, and Fe's mean surface energy matched measurement; other magnets' are untested."}, "notes": ["The slab was started in the crystal's magnetic order, and no other was tried at the face.", "The surface stress is rough: in our test on one face of a metal, it went from 0.8 to 1.9 N/m with the mesh and the thickness.", "The moments are sizes, for each element's outermost atoms, however deep those lie. Each is within a sphere whose radius is about 0.4 of its atom's shortest bond, so a change in that bond at the face changes the value by that alone.", "The cut breaks 33.7 V–V (2.57 to 2.94 Å), 28.1 V–Mn (2.57 to 2.99 Å) and 5.6 V–Mo (2.99 Å) bonds per nm², for the two new faces together.", "The slab's two sides differ, so its energy and stress are their means, and any pair of numbers is in the order of the terminations.", "The slab is bare and stoichiometric. A learned potential (PET-OMat) chose its cut and starting positions, from which r²SCAN relaxed it, with its middle held. A reconstruction may have been missed, and no other thickness was tried.", "The remaining notes are on the crystal's structure and ground state.", "r²SCAN can give a metal moments that are too large, or that the real one lacks, and can choose the wrong order."], "structure": {"cell": {"a": 4.22, "c": 5.982}, "sites": [["V", "1a", 0, 0, 0], ["V", "1d", 0.5, 0.5, 0.5], ["V", "4i", 0, 0.5, 0.2459], ["Mo", "1b", 0, 0, 0.5], ["Mn", "1c", 0.5, 0.5, 0]], "relaxed_in": "r²SCAN", "starting_structure": "a calculated one from the Open Quantum Materials Database", "slab": {"atoms": 16, "thickness_A": 12.0, "surface_cell": {"a": 4.22, "b": 4.22, "gamma": 90.0}}}, "values": {"mean_surface_energy_J_per_m2": 2.47, "work_function_eV": [3.51, 3.53], "mean_tensile_surface_stress_averaged_over_directions_N_per_m": 0.0, "outer_atoms_move_out_from_slab_middle_A": [{"V": 0.03, "Mn": 0.01}, {"V": -0.09}], "moment_within_spheres_of_topmost_atoms_μB": [{"V": 1.9, "Mn": 3.61}, {"V": 1.47, "Mn": 2.14}], "their_moment_within_spheres_in_the_crystal_μB": [{"V": 0.81, "Mn": 2.04}, {"V": 0.63, "Mn": 2.04}]}, "ground_state": {"method": "r²SCAN", "program": "dft", "energy_above_hull_meV_per_atom": 45, "magnetic_order": "antiferromagnetic"}, "notes_on_the_results": {"notes": ["Another cut of this face gives 2.72 J/m², as the mean of its two sides."]}, "run_times": {"this_property": ["The learned potential PET-OMat, first guess at the structure, which DFT may not use (16 atoms): 10 s on 4 vCPUs (AMD EPYC).", "The learned potential PET-OMat, screening and relaxations of candidate slabs, 3 runs (at most 96 atoms): from 35 s (1 face) to 2.2 min (11 faces) on 16 vCPUs (AMD EPYC), summing to 3.5 min.", "r²SCAN relaxation in a fixed cell, 2 runs (48 atoms, spin-polarised, cell with vacuum): 14 s (36 k-points, 7 steps) and 17 s (27 k-points, 6 steps) on one H100 GPU.", "r²SCAN relaxation in a fixed cell, 3 runs (spin-polarised, cell with vacuum): from 23 s (16 atoms, 81 k-points, 5 steps) to 19 min (48 atoms, 27 k-points, 7 steps) on 16 vCPUs, summing to 20 min.", "r²SCAN single point, 4 runs (spin-polarised): from 28 s (16 atoms, 169 k-points, cell with vacuum) to 8.1 min (48 atoms, 52 k-points, cell with vacuum) on 16 vCPUs, summing to 13 min.", "r²SCAN single point, 2 runs (16 atoms, spin-polarised): 2.2 min (169 k-points, cell with vacuum) and 5.9 min (1,040 k-points) on 4 vCPUs (Intel Xeon).", "r²SCAN single point, 2 runs (spin-polarised): 4 s (16 atoms, 1,014 k-points) and 8 s (48 atoms, 52 k-points, cell with vacuum) on one H100 GPU.", "Together these used 10 vCPU-hours and 43 s of an H100.", "These runs were for 5 cuts of its faces together."]}}